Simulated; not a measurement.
{"formula": "C20H11ClN2O3", "space_group": "P-1", "property": "refractive index and optical absorption", "method": {"name": "r²SCAN+rVV10 by independent particles, moved to HSE06's gap, without excitons, local fields, phonons or spin–orbit coupling", "program": "dft", "known_error": "In our tests on three crystals of molecules or rare-gas atoms the refractive index was 6 to 9% too high, partly because their relaxed cells are denser than the measured ones."}, "notes": ["Local fields, which are strong in a molecule or a molecular ion, would lower the index most along its bonds, and can halve the birefringence, though they hardly changed a carbonate's.", "The onsets rest on HSE06's gap, which is too narrow in such crystals, and leave out excitons, which lower a real edge and so take back much of that error, or reverse it. In our two tests, that gap lay 0.3 and 0.4 eV above the measured edge of absorption.", "Coordinates of k are in the reciprocal axes of the conventional cell."], "caution": "The crystal's structure or ground state is in some doubt; see the notes after the results.", "values": {"refractive_index_at_long_wavelengths": 1.93, "electronic_permittivity": 3.72, "refractive_index_at_589_nm": 1.97, "refractive_index_at_589_nm_by_polarisation": {"at 48° from a": 1.72, "at 40° from b": 1.77, "at 45° from a": 2.35}, "birefringence_at_long_wavelengths": 0.483, "birefringence_at_589_nm": 0.628, "abbe_number": null, "onset_of_direct_absorption_at_1_per_μm_eV": 1.74, "onset_above_band_gap_eV": 0.08, "onset_of_direct_absorption_at_10_per_μm_eV": 3.43, "direct_absorption_at_589_nm_per_μm": 0.45, "efficiency_of_an_ideal_solar_cell_0.5_μm_thick_by_direct_absorption_percent": 21.2}, "structure": {"cell": {"a": 8.155, "b": 9.118, "c": 10.852, "alpha": 92.99, "beta": 95.35, "gamma": 112.23}, "sites": [["C", "2i", 0.0128, 0.2439, 0.1587], ["C", "2i", 0.01, 0.7355, 0.1893], ["C", "2i", 0.052, 0.2362, 0.0287], ["C", "2i", 0.0472, 0.7242, 0.067], ["C", "2i", 0.1271, 0.2171, 0.785], ["C", "2i", 0.1305, 0.7028, 0.8147], ["C", "2i", 0.1393, 0.8679, 0.5192], ["C", "2i", 0.164, 0.6906, 0.6821], ["C", "2i", 0.1899, 0.1903, 0.0022], ["C", "2i", 0.187, 0.6667, 0.0387], ["C", "2i", 0.1966, 0.007, 0.4607], ["C", "2i", 0.2285, 0.1821, 0.8808], ["C", "2i", 0.221, 0.6604, 0.9071], ["C", "2i", 0.2351, 0.8493, 0.6265], ["C", "2i", 0.2826, 0.598, 0.6708], ["C", "2i", 0.2974, 0.5443, 0.5514], ["C", "2i", 0.352, 0.1334, 0.5106], ["C", "2i", 0.3828, 0.576, 0.7718], ["C", "2i", 0.393, 0.9771, 0.6723], ["C", "2i", 0.4515, 0.1189, 0.6168], ["H", "2i", 0.0144, 0.7704, 0.4842], ["H", "2i", 0.033, 0.6241, 0.6288], ["H", "2i", 0.0891, 0.7062, 0.2625], ["H", "2i", 0.1206, 0.02, 0.3779], ["H", "2i", 0.1581, 0.2089, 0.6905], ["H", "2i", 0.2654, 0.1625, 0.0784], ["H", "2i", 0.3381, 0.1489, 0.8605], ["H", "2i", 0.3948, 0.2435, 0.4669], ["H", "2i", 0.4387, 0.5111, 0.1511], ["H", "2i", 0.4264, 0.784, 0.3435], ["H", "2i", 0.4325, 0.4874, 0.3083], ["O", "2i", 0.0961, 0.2072, 0.2428], ["O", "2i", 0.2701, 0.6224, 0.1181], ["O", "2i", 0.3536, 0.6083, 0.8905], ["N", "2i", 0.303, 0.5016, 0.4495], ["N", "2i", 0.4889, 0.4794, 0.2295], ["Cl", "2i", 0.4729, 0.0358, 0.1967]], "relaxed_in": "r²SCAN+rVV10", "starting_structure": "a measured one from the Crystallography Open Database"}, "ground_state": {"method": "r²SCAN+rVV10", "program": "dft", "energy_above_hull_meV_per_atom": 311, "magnetic_order": "none"}, "notes_on_the_results": {"notes": ["Every transition is moved up by 0.77 eV, which makes the least direct gap 1.73 eV, as in HSE06. The band gap in HSE06 is 1.66 eV, and without phonons nothing is absorbed between the two.", "The transition across r²SCAN+rVV10's least direct gap, at the zone-boundary point k = (−0.5, 0.5, 0.5), is forbidden or nearly so: its Kane energy 2|p|²/m is under 0.01 eV. The first transition at that point whose mean Kane energy is 1 eV or more lies 2.10 eV higher.", "Some polarisation reaches 1 per μm at 1.73 eV, and each has done so by 2.74 eV. But they don't all reach it at once until 3.80 eV.", "Up to 9 eV, the mean ε₂, smoothed by 0.1 eV, has peaks of 0.57 at 1.9 eV, 3.4 at 3.8 eV, 5.0 at 5.4 eV and 2.0 at 8.7 eV.", "Light of 589 nm lies above the direct gap, so the index there is the real part of a complex one, which we haven't tested and which can change fast with the wavelength. The mean index doesn't rise from 656 nm to 486, where it is 1.99 and 1.98, so it has no Abbe number.", "Sunlight (AM1.5G) offers 23.8 mA/cm² above the band gap of 1.66 eV, of which a film 500 nm thick on a mirror, with no reflection at its front, absorbs 17.0 by direct transitions. With only the radiative loss of a perfect absorber with that gap, a film's efficiency would be 21.2%.", "The remaining notes are on the crystal's structure and ground state.", "Its volume ends 7% smaller than in the measured structure from which it began. The calculation leaves out thermal and zero-point expansion.", "In our tests on crystals of molecules, so narrow a gap in r²SCAN+rVV10 was typically 25 to 40% narrower than HSE06's, which may itself be too narrow."]}, "run_times": {"this_property": ["HSE06 single point with band energies (74 atoms, 12 k-points, bands at 7 k-points): 32 s on 32 vCPUs (AMD EPYC).", "r²SCAN+rVV10 single point with independent-particle optics (74 atoms, 48 k-points, 305 bands, k·p interpolation between the k-points): 2.2 min on 16 vCPUs (Intel Xeon).", "r²SCAN+rVV10 single point with independent-particle optics (74 atoms, 48 k-points, 1 k-point for the optics, 89 empty bands): 75 s on 16 vCPUs (Intel Xeon).", "Together these used 73 vCPU-minutes."]}}